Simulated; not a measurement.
{"reaction": "SiH2(AsH3) → SiH2 + AsH3", "what": "Loss of AsH3 from (arsine)dihydridosilicon as a neutral molecule, in the gas", "ligands": {"AsH3": "arsine"}, "about": "Each species is calculated as one uncharged molecule in vacuum, in its lowest form found, whatever its form in a real solid, liquid or vapour. Molecules are chosen to fill series, and some have never been made.", "series": ["Loss of AsH3 from MH2(AsH3) as a neutral molecule, in the gas", "Loss of L from SiH2L as a neutral molecule, in the gas"], "method": {"program": "The DFT code, in Gaussian basis sets, with all electrons and scalar relativity (X2C).", "structures": "Shapes, conformers and spins were searched with the learned potential OrbMol-v2. The lowest few of each spin were then relaxed in PBE0-D3(BJ), which also gave the harmonic vibrations. That used x2c-TZVPPall on C and H, and the energies' basis on other atoms.", "energies": "Single points on those structures, each with a search for lower electronic states, in x2c-TZVPPall (quadruple zeta from K on) with added diffuse functions, and with no counterpoise correction. Open shells are unrestricted, and so is a singlet where that lowers it. Each species has the spin that is lowest in ωB97M-V, which is the main method. ωB97M(2) is a double hybrid.", "CCSD(T)": "On restricted Hartree–Fock orbitals, in x2c-TZVPPall, plus MP2's change on going to x2c-QZVPPall with added diffuse functions. Hf to Hg instead have cc-pwCVTZ-PP and cc-pwCVQZ-PP, with core potentials. The valence is correlated, with any shells just under it, and the rest is frozen. It isn't extrapolated to a complete basis.", "thermal_terms": "An ideal gas at 1 bar, of rigid rotors with PBE0-D3(BJ)'s unscaled harmonic vibrations. The entropy of modes under about 100 cm⁻¹ is damped by Grimme's formula. Only one conformer counts, so entropies and free energies of floppy molecules are rough. All the methods share these terms, and the spin–orbit shift.", "charges_and_bond_orders": "Intrinsic charges and spin populations come from the DFT code's own form of intrinsic atomic orbitals, and bond orders are Wiberg–Mayer indices in similar orbitals.", "spin_orbit_coupling": "Only degenerate radicals' first-order lowering is counted, from their PBE0 orbitals, or for a free atom from the DFT code's built-in PBE atom."}, "check_against_measurements": "This reaction counts as unchecked, as the check had too few cases like it. On 25 measured binding enthalpies of neutral ligands (mostly CO on transition metals, and amines and ethers on group 13), ωB97M-V is off by a mean of 13 kJ/mol (12%), and misses the marks that were set beforehand.", "check_of_the_search": "Of 139 random reactions that were searched again, with 2.5 times the effort and other random starts, 0 of 263 species and 2 of 32 saddles came out over 4 kJ/mol lower. The largest fall in a barrier was 41 kJ/mol (13%). The reaction enthalpies moved by a mean of 0.1 kJ/mol (0.04%). That leaves out 1 whose repeat hadn't ended.", "doubts": ["Some of these results are doubtful; see the notes after them."], "products_less_reactants": {"enthalpy_at_298_K_kJ_per_mol": {"ωB97M-V": 74.3, "PBE0-D3(BJ)": 99.7, "r²SCAN-D4": 97.2, "ωB97M(2)": 77.4, "CCSD(T)": 72.0}, "agreement": "The 5 values agree on its sign. They span 28 kJ/mol, or 37% of ωB97M-V's.", "its_parts_kJ_per_mol": {"ωB97M-V electronic energy": 84.8, "spin–orbit shift": 0.0, "PBE0-D3(BJ) zero-point energy": -14.9, "heating to 298 K": 4.4}, "PBE0-D3(BJ)_entropy_at_298_K_J_per_mol_K": 132, "ωB97M-V_Gibbs_energy_at_1_bar_kJ_per_mol": {"298 K": 35, "500 K": 8, "700 K": -17}, "D3(BJ)_dispersion's_part_of_PBE0's_value_kJ_per_mol": 7.3}, "the_broken_bond_in_PBE0-D3(BJ)": {"ligand": "AsH3", "distances_Å": {"Si–As": 2.419}, "bond_order": 0.83, "relaxed_force_constant_N_per_m": 99, "ligand's_intrinsic_charge_e": 0.36, "ligand's_Bader_charge_e": 0.05, "electronic_energy_to_part_the_unrelaxed_fragments_kJ_per_mol": 116, "their_relaxation_afterwards_kJ_per_mol": {"the rest": 0, "the ligand": -6}}, "ceilings_on_the_rate": {"method": "A rough ceiling, as no path was searched: the equilibrium constant, times the rate at which the two products would rejoin if every collision of hard spheres 5 Å across did so, and at most kT/h. A barrier to rejoining, a change of spin or the need to line up makes the real rate lower, perhaps by powers of ten. It's the forward rate alone, in the high-pressure limit, so a small molecule at a reactor's pressure can be far slower, and a surface far faster. The rates aren't checked against measurements, and an error of 10 kJ/mol changes one 8-fold at 300 °C. The methods share their entropies, whose error can be tenfold too, and isn't in the spread.", "200 °C": {"log10_of_the_rate_per_s": {"ωB97M-V": 8.6, "PBE0-D3(BJ)": 5.8, "r²SCAN-D4": 6.1, "ωB97M(2)": 8.2, "CCSD(T)": 8.8}, "spread_across_methods_in_powers_of_ten": 3.1, "in_ωB97M-V": {"set_by": "the products' parting", "ΔH_kJ_per_mol": 73, "log10_of_the_prefactor_of_exp(−ΔH/RT)_per_s": 16.7}}, "300 °C": {"log10_of_the_rate_per_s": {"ωB97M-V": 10.0, "PBE0-D3(BJ)": 7.6, "r²SCAN-D4": 7.9, "ωB97M(2)": 9.7, "CCSD(T)": 10.2}, "spread_across_methods_in_powers_of_ten": 2.5, "in_ωB97M-V": {"set_by": "the products' parting", "ΔH_kJ_per_mol": 72, "log10_of_the_prefactor_of_exp(−ΔH/RT)_per_s": 16.5}}, "400 °C": {"log10_of_the_rate_per_s": {"ωB97M-V": 10.9, "PBE0-D3(BJ)": 8.9, "r²SCAN-D4": 9.1, "ωB97M(2)": 10.6, "CCSD(T)": 11.1}, "spread_across_methods_in_powers_of_ten": 2.2, "in_ωB97M-V": {"set_by": "the products' parting", "ΔH_kJ_per_mol": 71, "log10_of_the_prefactor_of_exp(−ΔH/RT)_per_s": 16.4}}}, "species": [{"species": "SiH2(AsH3)", "name": "(arsine)dihydridosilicon", "formula": "H5AsSi", "spin": "singlet", "starts_relaxed": {"by the learned potential": 40, "by DFT, until clearly higher": 4}, "in_PBE0-D3(BJ)": {"bonds_to_the_centre": [{"ligand": "H", "count": 2, "distances_Å": {"Si–H": 1.526}, "bond_order": 0.95, "relaxed_force_constant_N_per_m": 229, "ligand's_intrinsic_charge_e": -0.12}, {"ligand": "AsH3", "count": 1, "distances_Å": {"Si–As": 2.419}, "bond_order": 0.83, "relaxed_force_constant_N_per_m": 99, "ligand's_intrinsic_charge_e": 0.36}], "angles_degrees": {"As–Si–H": [85], "H–Si–H": [94]}, "centre's_charge_e": {"intrinsic": -0.12, "Bader": 1.29}, "dipole_moment_D": 3.39, "highest_filled_level_eV": -6.04, "orbital_gap_eV": 4.92, "zero_point_energy_kJ_per_mol": 102.6, "entropy_at_298_K_J_per_mol_K": 298, "strongest_harmonic_infrared_bands_[cm⁻¹,km/mol]": [[696, 104], [918, 133], [2017, 340], [2213, 174], [2274, 54]], "atoms_Å": "Si 0.000 0.000 0.000; H 0.243 -0.475 1.430; H 0.216 1.470 0.350; As 2.408 -0.085 -0.213; H 3.408 0.475 0.772; H 2.983 0.528 -1.459; H 3.010 -1.454 -0.359"}}, {"species": "SiH2", "name": "silylene", "formula": "H2Si", "spin": "singlet", "spins_tried": ["singlet", "triplet"], "starts_relaxed": {"by the learned potential": 14, "by DFT, until clearly higher": 6}, "in_PBE0-D3(BJ)": {"bonds_to_the_centre": [{"ligand": "H", "count": 2, "distances_Å": {"Si–H": 1.525}, "bond_order": 0.98, "relaxed_force_constant_N_per_m": 239, "ligand's_intrinsic_charge_e": -0.12}], "angles_degrees": {"H–Si–H": [91]}, "centre's_charge_e": {"intrinsic": 0.23, "Bader": 1.36}, "dipole_moment_D": 0.16, "highest_filled_level_eV": -6.89, "orbital_gap_eV": 3.77, "zero_point_energy_kJ_per_mol": 30.5, "entropy_at_298_K_J_per_mol_K": 208, "strongest_harmonic_infrared_bands_[cm⁻¹,km/mol]": [[1009, 74], [2042, 479]], "atoms_Å": "Si 0.000 0.000 0.000; H -1.239 -0.856 0.246; H 0.580 -1.053 -0.939"}}, {"species": "AsH3", "name": "arsine", "formula": "H3As", "smiles": "[AsH3]", "spin": "singlet"}], "notes_on_the_results": {"doubts": ["By the learned potential, SiH2(AsH3) has a rearranged form, with 1 As–H bond broken, that is about 175 kJ/mol lower. The values are for the intact form."]}, "run_times": ["search over shapes, conformers and spins, with the learned potential OrbMol-v2, 3 runs (3 to 7 atoms): 11 to 47 s each on 4 vCPUs (AMD EPYC).", "PBE0-D3(BJ) relaxations and vibrations, in the DFT code, 3 runs (3 to 7 atoms): 23 to 137 s each on 4 vCPUs (AMD EPYC, Intel Xeon).", "single points in four functionals, with PBE0's charges and bond orders, in the DFT code, 3 runs (3 to 7 atoms): 11 to 47 s each on 4 vCPUs (AMD EPYC).", "CCSD(T) in a triple-zeta basis, and MP2 in a quadruple-zeta one, in the DFT code (7 atoms): 16 s on 8 vCPUs (AMD EPYC).", "CCSD(T) in a triple-zeta basis, and MP2 in a quadruple-zeta one, in the DFT code, 2 runs (3 to 4 atoms): 5 s each on 4 vCPUs (AMD EPYC).", "PBE0-D3(BJ) single points of the two unrelaxed fragments, in the DFT code (3 atoms): 9 s on 4 vCPUs (AMD EPYC)."]}